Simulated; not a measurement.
{"formula": "Bi2O2S", "space_group": "I4/mmm", "property": "Seebeck coefficient against doping and temperature", "of": {"carriers": "holes"}, "method": {"name": "Boltzmann equation at a constant relaxation time, on HSE06's bands with spin–orbit coupling, as our own script fitted them to its levels and r²SCAN's", "program": "The DFT code and BoltzTraP2 26.3.1", "known_error": "In our tests on 16 doped crystals with gaps under 1 eV in r²SCAN, it missed 66 measured coefficients by 20 μV/K in the median, and nine in ten by under 70."}, "notes": ["BoltzTraP2 interpolated the bands from 624 k-points that symmetry leaves distinct, and misses further points near the edges by about 1 meV.", "Each mass is that of one parabolic band with as many holes and the same conductivity or Seebeck coefficient.", "The values without an axis are for grains of all orientations side by side.", "While one sign of carrier conducts, the coefficient depends on how the relaxation time changes with energy, and not on its length. The second set of values has scattering in proportion to the density of states, which in doped crystals missed measurements by more, nearly always falling short, and sometimes had the wrong sign.", "Doping only moves the Fermi level in the static crystal's bands, which is crude at 10²¹ per cm³. Phonon drag and polarons are left out, and whether the crystal can be so doped or so heated isn't calculated.", "The remaining notes are on the crystal's structure and ground state.", "Without spin–orbit coupling, the gap in r²SCAN of a compound of Pb, Bi or Po can be far wider than the real one, as it is in PbTe and Bi₂Te₃.", "With spin–orbit coupling a gap in r²SCAN is usually too narrow, so it needn't be nearer the real one than the gap without."], "caution": "Some of these results are doubtful; see the notes after them.", "structure": {"cell": {"a": 3.839, "c": 12.029}, "sites": [["Bi", "4e", 0, 0, 0.356], ["O", "4d", 0, 0.5, 0.25], ["S", "2a", 0, 0, 0]], "relaxed_in": "r²SCAN", "starting_structure": "a calculated one from the Alexandria database"}, "values": {"net_doping_per_cm3": [1e+18, 1e+19, 1e+20, 1e+21], "seebeck_coefficient_microvolt_per_K": {"300 K": [801, 602, 404, 203], "600 K": [837, 639, 440, 239], "900 K": [829, 656, 458, 257]}, "seebeck_coefficient_with_scattering_by_density_of_states_microvolt_per_K": {"300 K": [799, 601, 405, 224], "600 K": [861, 663, 465, 265], "900 K": [-183, 653, 481, 280]}, "seebeck_coefficient_by_axis_microvolt_per_K": {"a": {"300 K": [801, 602, 404, 203], "600 K": [837, 638, 440, 238], "900 K": [832, 656, 458, 257]}, "c": {"300 K": [802, 604, 406, 207], "600 K": [842, 644, 445, 244], "900 K": [734, 664, 467, 267]}}, "conductivity_over_relaxation_time_1e18_per_ohm_m_s": {"300 K": [0.034, 0.34, 3.4, 34], "600 K": [0.033, 0.33, 3.3, 33], "900 K": [0.033, 0.32, 3.2, 32]}, "conductivity_over_relaxation_time_by_axis_1e18_per_ohm_m_s": {"a": {"300 K": [0.05, 0.5, 5.0, 50], "600 K": [0.048, 0.48, 4.8, 48], "900 K": [0.047, 0.47, 4.7, 46]}, "c": {"300 K": [0.0028, 0.028, 0.28, 2.7], "600 K": [0.0027, 0.027, 0.27, 2.7], "900 K": [0.0029, 0.027, 0.27, 2.7]}}, "undoped_seebeck_coefficient_microvolt_per_K": {"900 K": -294}, "undoped_seebeck_coefficient_with_scattering_by_density_of_states_microvolt_per_K": {"900 K": -625}, "undoped_seebeck_coefficient_by_axis_microvolt_per_K": {"a": {"900 K": -252}, "c": {"900 K": -588}}, "undoped_conductivity_over_relaxation_time_1e18_per_ohm_m_s": {"900 K": 0.0093}, "undoped_conductivity_over_relaxation_time_by_axis_1e18_per_ohm_m_s": {"a": {"900 K": 0.012}, "c": {"900 K": 0.0034}}, "undoped_carriers_of_each_sign_per_cm3": {"900 K": 6.6e+16}, "fermi_level_below_the_valence_band_top_eV": {"300 K": [-0.17, -0.11, -0.05, 0.01], "600 K": [-0.4, -0.28, -0.16, -0.03], "900 K": [-0.63, -0.45, -0.27, -0.08]}, "conductivity_mass_in_electron_masses": {"300 K": [0.82, 0.82, 0.82, 0.82], "600 K": [0.85, 0.85, 0.85, 0.86], "900 K": [0.88, 0.88, 0.88, 0.89]}, "seebeck_mass_in_electron_masses": {"300 K": [11, 11, 11, 9.9], "600 K": [7.1, 7.1, 7.1, 6.7], "900 K": [5.5, 5.5, 5.5, 5.2]}, "highest_power_factor_over_relaxation_time_1e10_W_per_m_K2_s": {"300 K": 140, "600 K": 190, "900 K": 210}, "doping_at_that_power_factor_per_cm3": {"300 K": 1e+21, "600 K": 1e+21, "900 K": 1e+21}, "seebeck_coefficient_at_that_power_factor_microvolt_per_K": {"300 K": 203, "600 K": 239, "900 K": 257}, "gap_of_these_bands_eV": 1.27}, "ground_state": {"method": "r²SCAN", "program": "dft", "energy_above_hull_meV_per_atom": 0, "magnetic_order": "none"}, "notes_on_the_results": {"notes": ["The bands are r²SCAN's, corrected by a fit to HSE06's own levels at 62 k-points. Near the edges the fit misses a point that is left out of it by about 1 meV, on average.", "The bands have a gap of 1.27 eV, against a gap of 0.94 eV in r²SCAN with spin–orbit coupling.", "Within 0.3 eV of their top, the valence bands have maxima at the zone-boundary point k = (0.5, 0, 0.5) (2 valleys), at a point near k = (0.35, 0.11, 0.01) (8 valleys, 0.01 eV lower) and at the zone-boundary point k = (0.5, 0, 0.5) (2 valleys, 0.10 eV lower). Here k is in the reciprocal axes of the conventional cell. Valleys with a barrier of under 15 meV between them count as one.", "The undoped crystal's own electrons and holes change the coefficient by 10 μV/K or more up to 10¹⁸ per cm³ at 900 K, and the second set's often at heavier doping and lower temperature too. Those values hang on the gap, and on giving electrons and holes the same relaxation time.", "The undoped values hang on the gap, and the coefficient above all on the assumption that electrons and holes have the same relaxation time. At 900 K they hold only for a perfect crystal, since a real one's defects can outnumber so few carriers. At 900 K the coefficient can be tens of μV/K off, since the sums count no state over 18 kT from the Fermi level. At 300 and 600 K the gap is too wide for the sums to give them.", "The highest power factor is sought among the dopings of 10¹⁷ to 10²¹ per cm³ that give the coefficient the carriers' own sign, and leave the Fermi level within 0.5 eV of the gap. At 300, 600 and 900 K it is still rising at one of those limits."]}, "run_times": {"this_property": ["r²SCAN+SOC single point with band energies, 4 runs (5 atoms, 100 k-points): from 8 s (bands at 14 k-points) to 13 s (bands at 56 k-points) on 4 vCPUs (AMD EPYC), summing to 40 s.", "r²SCAN+SOC single point with band energies, 3 runs (5 atoms, 100 k-points): from 10 s (bands at 110 k-points) to 14 s (bands at 259 k-points) on 16 vCPUs (AMD EPYC), summing to 35 s.", "Gaussian-process model of a hybrid's correction to the bands, 3 runs: 2 s each on 4 vCPUs (AMD EPYC), summing to 6 s.", "HSE06+SOC single point with band energies, 2 runs (5 atoms, 72 k-points, light settings): 24 s (bands at 28 k-points) and 24 s (bands at 20 k-points) on 16 vCPUs (AMD EPYC).", "BoltzTraP2, band interpolation and Boltzmann transport (5 atoms, 4 bands, 624 irreducible k-points): 31 s on 4 vCPUs (AMD EPYC).", "BoltzTraP2, band interpolation and search for valleys (5 atoms, 4 bands, 624 irreducible k-points): 28 s on 4 vCPUs (AMD EPYC).", "Together these used 29 vCPU-minutes."]}}